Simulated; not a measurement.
{"formula": "Ti6O", "space_group": "P-31c", "property": "core-level shift in X-ray photoemission", "of": {"line": "O 1s", "reference": "IrO₂, in space group 136"}, "method": {"name": "r²SCAN without spin–orbit coupling, with a core electron lifted to the Fermi level on one atom in a supercell of 42 atoms, and the valence electrons relaxed (ΔSCF). Our own script subtracts the reference crystal's result", "program": "VASP 6.6.1", "known_error": "In our tests on 43 lines of metals it missed the measured shifts by 0.3 eV on average, and Pd's and Pt's in intermetallics were about 0.6 too high."}, "notes": ["A positive shift is a higher binding energy than the reference's. The initial-state part is from the level's depth in the ground state, and the screening part is positive where the hole is screened less well than in the reference. Satellites, vibrations and surfaces are left out.", "The level's depth is from the crystal's own cell, and the screening part from two runs of the supercell with the same settings, with the hole and without. There the hole's atom is a species of its own, and the others may have softer PAW files.", "The reference was calculated at its measured structure."], "structure": {"cell": {"a": 5.103, "c": 9.444}, "sites": [["Ti", "12i", -0.005, 0.3316, 0.619], ["O", "2c", "1/3", "2/3", 0.25]], "relaxed_in": "r²SCAN", "starting_structure": "a measured one from the Crystallography Open Database"}, "values": {"binding_energy_from_the_fermi_level_eV": 531.87, "binding_energy_shift_eV": 1.87, "initial_state_part_eV": 1.25, "screening_part_eV": 0.61, "counted_from": "the Fermi level", "reference_counted_from": "the Fermi level"}, "ground_state": {"method": "r²SCAN", "program": "our DFT code", "energy_above_hull_meV_per_atom": 0, "magnetic_order": "none"}, "run_times": {"this_property": ["VASP, r²SCAN ground state with its core levels, 2 runs: 61 s (6 atoms, 1,408 k-points) and 6.8 min (14 atoms, 600 k-points) on 16 vCPUs (AMD EPYC).", "VASP, r²SCAN ΔSCF core-level binding energy from a ground state and a core-hole run, 2 runs: 9.4 min (42 atoms, 48 k-points) and 15 min (48 atoms, 75 k-points) on 16 vCPUs.", "Together these used 8.5 vCPU-hours.", "Its runs, timed or not, include those on its reference."]}}